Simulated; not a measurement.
{"formula": "CrFe5Ir6", "space_group": "Immm", "property": "plasma frequency and Fermi velocity", "method": {"name": "r²SCAN", "program": "The DFT code and BoltzTraP2 26.3.1", "known_error": "In our tests on 28 metals, its plasma frequencies missed the measured ones by 13% in the median and were mostly too high, most of all in the magnets Fe and FeSn, at 1.7 and 2.6 times the measured."}, "notes": ["BoltzTraP2 interpolated the bands from 12121 irreducible k-points. The sums over the Fermi surface are at 300 K, without spin–orbit coupling, averaged over magnetic domains. The plasma frequency is Drude's, unscreened. All electrons are taken to have one mean free path λ, which isn't calculated. Correlations that make electrons heavier are left out.", "These are the figures of the magnetic order that is given, and can change much with that order.", "The remaining notes are on the crystal's structure and ground state.", "r²SCAN puts the magnetic metals Cr, Fe and Co too low in energy beside many of their compounds, so one that has been made can seem unstable, most of all where that element is among its competing phases.", "r²SCAN can give a metal moments that are too large, or that the real one lacks, and can choose the wrong order."], "caution": "The crystal's structure or ground state is in some doubt; see the notes after the results.", "structure": {"cell": {"a": 3.953, "b": 6.877, "c": 11.83}, "sites": [["Cr", "2a", 0, 0, 0], ["Fe", "2d", 0.5, 0, 0.5], ["Fe", "4i", 0, 0, 0.33], ["Fe", "4j", 0.5, 0, 0.1618], ["Ir", "4h", 0, 0.2462, 0.5], ["Ir", "8l", 0, 0.253, 0.167]], "relaxed_in": "r²SCAN", "starting_structure": "a calculated one from the Alexandria database"}, "values": {"plasma_frequency_eV": 2.76, "rms_fermi_velocity_1e5_m_per_s": 3.07, "resistivity_times_mean_free_path_1e-16_ohm_m2": 22.1, "lowest_plasma_frequency_eV": 2.53, "highest_plasma_frequency_eV": 3.13, "resistivity_times_mean_free_path_along_best_axis_1e-16_ohm_m2": 16.5, "resistivity_times_mean_free_path_along_worst_axis_1e-16_ohm_m2": 27.4}, "ground_state": {"method": "r²SCAN", "program": "dft", "energy_above_hull_meV_per_atom": 28, "magnetic_order": "antiferromagnetic"}, "notes_on_the_results": {"notes": ["The plasma frequency is 3.13 eV along b, 2.58 along c and 2.53 along a, with a root mean square of 2.76. On their own k-mesh, these sums have 0.41 states per eV and atom at the Fermi level.", "The resistivity times λ is 16.5 × 10⁻¹⁶ Ω m² along b, 25.9 along c and 27.4 along a, with a harmonic mean of 22.1.", "The remaining notes are on the crystal's structure and ground state.", "In its magnetic order, a distortion shifts atoms by up to 0.06 Å, which is averaged out in the structure that is given."]}, "run_times": {"this_property": ["r²SCAN single point with band energies, 78 runs (24 atoms, 288 k-points, spin-polarised): from 94 s (bands at 160 k-points) to 7.6 min (bands at 282 k-points) on 16 vCPUs, summing to 3.4 h.", "BoltzTraP2, band interpolation and Boltzmann transport, 4 runs (24 atoms, 24 bands): from 6 s (72 irreducible k-points) to 21 s (1,430 irreducible k-points) on 4 vCPUs (AMD EPYC), summing to 41 s.", "BoltzTraP2, band interpolation and Boltzmann transport, 2 runs (24 atoms, 24 bands): 68 s (4,016 irreducible k-points) and 9.0 min (12,121 irreducible k-points) on 32 vCPUs.", "Together these used 60 vCPU-hours."]}}